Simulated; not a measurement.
{"conductor": "CuAl2 (θ phase)", "boundary": "(101)[010] symmetric tilt boundary", "disorientation_deg": 77, "guest": "Ni in place of Cu", "series": ["The resistance that guests add to the (101)[010] symmetric tilt boundary of CuAl2 (θ phase)", "The resistance that Ni adds to conductors' grain boundaries"], "method": "Landauer transmission at zero bias between two semi-infinite perfect crystals, from plane-wave PAW DFT in our DFT code, in r²SCAN, PBEsol and LAK (the meta-GGA of Lebeda, Aschebrock and Kümmel), all on one structure. The junction's potential comes from a slab of 81 atoms, with about 15 Å or more of each crystal, k-points that span 38 Å or more, a Gaussian smearing of 0.1 eV and no search for lower electronic states. Each crystal's potential comes from a bulk run of its own. The plane waves fade out smoothly around 480 eV in r²SCAN, 360 eV in PBEsol and 570 eV in LAK. The conductance per area, G, is averaged over the electrons' energies at 300 K, with the atoms at rest, and is summed over 2,191 inequivalent k-points in r²SCAN, which the program refined. With G₁ and G₂ the perfect crystals' ballistic conductances, the specific resistance is 1/G − (1/G₁ + 1/G₂)/2, a formula that takes the arriving electrons' directions to be randomised. 1 fΩ m² is 10⁻¹⁵ Ω m². Those sizes and methods are of the cell with 4.34 guests per nm². The clean boundary has the same cutoffs, in its own repeat.", "structure_found_by": "The clean boundary is flat, ordered and at 0 K. 2,770 trials on interatomic potentials, ranked by the learned potential PET-MAD, proposed its forms, at the crystal's own composition. r²SCAN relaxed the best in a periodic bicrystal, whose boundaries are about 13 Å apart, and this is the lowest that ended soundly, or the simplest that ties with it. It was then set between two perfect crystals at r²SCAN's lattice, which were held at the offset of that bicrystal's grains, and r²SCAN relaxed the 21 Å between them again, in a slab with about 7 Å or more of each. At 1.08 guests per nm², a learned potential proposed the guest's sites, r²SCAN relaxed 2 of them, and the lowest sound one was taken. Each denser cell starts from that site in a smaller repeat, with no new search, so it needn't be the lowest form at its coverage, and whether it would form wasn't calculated. Every cell was relaxed as a bicrystal with guests at one of its two boundaries, whose grains could part and slide, and then between perfect crystals as the clean one was. The guests are an ordered array, and not a random one. The dilute guest had no moment over 0.1 μB, so no cell has spin.", "tests": "On 15 ordered grain boundaries in 11 conductors, 25 Å of each crystal in the slab changed the resistance by at most 0.5%. Relaxing a region about 10 Å thicker around each of those boundaries changed its resistance by at most 2%. As a second code, SIESTA with TBtrans repeated 200 of our smaller ordered boundaries in PBEsol, on the same structures and by the same formula. Of those, 95 had a guest, and 183 were drawn at random. It gave no result on 2 more. Our DFT code's whole resistance differed from SIESTA's by a median 1.3%, and by at most 20%. In seven null tests, in which the guest was the host's own atom in a shaken supercell, the resistance came within 1.5% of the clean boundary's, and our margin for a real change is twice that. Without the refined run, what the guests add in the main method moved by a median 0.2% of the clean boundary's resistance, and by at most 3%, in 51 cells of 19 cases. A null test at copper's coherent twin was then 3.6% off, so without that run the margin is 7% at a boundary that reflects under a tenth.", "lab_check": "We found no usable measurement of what a known amount of an impurity adds to a boundary's resistance. On elemental metals' clean boundaries this method missed its lab check, as in earlier studies, since real polycrystals resisted up to several times as much.", "the_dilute_site": {"about": "In r²SCAN, PBEsol and RPBE, on r²SCAN's structures, scaled to each method's lattice, at a fixed length and at 0 K. A negative energy favours the boundary over the guest's lowest such site in the bulk. In 20 tests, twice the area moved such an energy by about 0.04 eV on average (3 to 6% of the mean size), and by 0.2 eV at most. The lab check above isn't of these energies.", "sort": "in place of Cu", "distance_from_the_boundary's_plane_A": 1.96, "segregation_energy_eV": {"r²SCAN": -0.1, "PBEsol": -0.1, "RPBE": -0.1}}, "by_coverage": [{"guests_per_nm2": 1.08, "guests'_spacing_along_their_rows_and_between_those_A": [9.8, 9.5], "doubts": ["Some of these results are doubtful; see the notes after them."], "results": {"r²SCAN": {"specific_resistance_fOhm_m2": 0.688, "conductance_per_fOhm_m2": 0.584, "perfect_crystal's_ballistic_conductance_per_fOhm_m2": 0.976, "percent_of_channels_reflected": 40.2, "program's_estimate_of_the_k_sum's_error_in_the_conductance_percent": 0.7}, "PBEsol": {"specific_resistance_fOhm_m2": 0.652, "conductance_per_fOhm_m2": 0.6094, "perfect_crystal's_ballistic_conductance_per_fOhm_m2": 1.01, "percent_of_channels_reflected": 39.8, "program's_estimate_of_the_k_sum's_error_in_the_conductance_percent": 0.7}, "LAK": {"specific_resistance_fOhm_m2": 0.7, "conductance_per_fOhm_m2": 0.5731, "perfect_crystal's_ballistic_conductance_per_fOhm_m2": 0.957, "percent_of_channels_reflected": 40.1, "program's_estimate_of_the_k_sum's_error_in_the_conductance_percent": 0.7}}, "clean_boundary's_specific_resistance_fOhm_m2": {"r²SCAN": 0.669, "PBEsol": 0.637, "LAK": 0.677}, "added_resistance_fOhm_m2": {"r²SCAN": 0.019, "PBEsol": 0.015, "LAK": 0.023}, "added_as_percent_of_the_clean": {"r²SCAN": 3, "PBEsol": 2, "LAK": 3}, "agreement": "The change is within our margin of 3% in some of the methods.", "in_r²SCAN": {"guest's_neighbours_within_1.25_times_its_shortest_bonds_A": {"Al": [2.34, 2.46, 2.49, 2.49, 2.5, 2.54, 2.56, 2.59], "Cu": [2.42, 2.53]}, "widening_over_the_clean_boundary_A": -0.02, "grains'_slide_from_the_start_A": 0.01, "largest_change_in_a_distance_under_3.5_A_from_the_start_A": 0.04, "guest's_Bader_charge_e": "left out, as the program doubted its basins"}, "notes_on_the_results": {"doubts": ["In r²SCAN and PBEsol and LAK this cell or the clean one lacks the second, refined self-consistent run, so their difference is less sure."]}}, {"guests_per_nm2": 4.34, "guests'_spacing_along_their_rows_and_between_those_A": [4.9, 4.7], "doubts": ["Some of these results are doubtful; see the notes after them."], "results": {"r²SCAN": {"specific_resistance_fOhm_m2": 0.755, "conductance_per_fOhm_m2": 0.5621, "perfect_crystal's_ballistic_conductance_per_fOhm_m2": 0.977, "percent_of_channels_reflected": 42.5, "program's_estimate_of_the_k_sum's_error_in_the_conductance_percent": 0.6}, "PBEsol": {"specific_resistance_fOhm_m2": 0.709, "conductance_per_fOhm_m2": 0.5892, "perfect_crystal's_ballistic_conductance_per_fOhm_m2": 1.01, "percent_of_channels_reflected": 41.8, "program's_estimate_of_the_k_sum's_error_in_the_conductance_percent": 0.7}, "LAK": {"specific_resistance_fOhm_m2": 0.775, "conductance_per_fOhm_m2": 0.5495, "perfect_crystal's_ballistic_conductance_per_fOhm_m2": 0.957, "percent_of_channels_reflected": 42.6, "program's_estimate_of_the_k_sum's_error_in_the_conductance_percent": 0.6}}, "clean_boundary's_specific_resistance_fOhm_m2": {"r²SCAN": 0.669, "PBEsol": 0.637, "LAK": 0.677}, "added_resistance_fOhm_m2": {"r²SCAN": 0.087, "PBEsol": 0.071, "LAK": 0.098}, "added_as_percent_of_the_clean": {"r²SCAN": 13, "PBEsol": 11, "LAK": 14}, "agreement": "All 3 methods with a value have it raise the resistance, by 11% to 14%.", "in_r²SCAN": {"guest's_neighbours_within_1.25_times_its_shortest_bonds_A": {"Al": [2.33, 2.47, 2.48, 2.49, 2.53, 2.58, 2.6, 2.62], "Cu": [2.41, 2.54]}, "widening_over_the_clean_boundary_A": -0.03, "grains'_slide_from_the_start_A": 0.06, "largest_change_in_a_distance_under_3.5_A_from_the_start_A": 0.05, "guest's_Bader_charge_e": -2.95}, "notes_on_the_results": {"doubts": ["In r²SCAN and PBEsol and LAK this cell or the clean one lacks the second, refined self-consistent run, so their difference is less sure."]}}], "the_boundary": {"about": "In r²SCAN, for the clean boundary in the periodic bicrystal. A bond joins unlike atoms within 3.2 Å. An atom is disturbed if its neighbours lie, as a root mean square, over a tenth of the shortest bond from their places in either grain. So small an energy is sensitive to the k-points. ", "lattice_constants_A": [6.001, 6.001, 4.8], "energy_J_m2": 0.232, "excess_volume_A3_per_A2": 0.16, "repeat's_area_A2": 23.1, "the_boundary's_plane_is": "a mirror", "disturbed_atoms_per_nm2": 13.0, "net_bonds_missing_per_nm2": 0.0, "shortest_distances_A": {"bicrystal": {"Al–Al": 2.66, "Al–Cu": 2.4, "Cu–Cu": 2.41}, "bulk": {"Al–Al": 2.7, "Al–Cu": 2.56, "Cu–Cu": 2.4}}}, "structure_at_4.34_guests_per_nm2": {"guest's_place_among_the_atoms_between_counted_from_0": 13, "repeat_in_the_plane_A": [[3.0007, 3.8423, 0.0], [-3.0007, 3.8423, 0.0]], "lower_crystal": {"fills_the_heights_below_A": 2.897, "vectors_A": [[3.0007, 3.8423, 0.0], [-3.0007, 3.8423, 0.0], [0.0, 2.9978, 3.7484]], "atoms_A": [["Cu", 2.997, 5.429, 3.834], ["Cu", 2.997, 6.928, 5.709], ["Al", 6.954, 3.934, 3.494], ["Al", 2.042, 4.582, 6.049], ["Al", 3.953, 3.083, 4.175], ["Al", 5.042, 5.433, 5.368]]}, "atoms_between_A": [["Al", 0.958, 3.93, 3.487], ["Cu", 0.001, 1.586, 3.823], ["Al", -2.041, 3.085, 4.184], ["Al", -0.947, 5.42, 5.36], ["Cu", 0.017, 3.077, 5.702], ["Al", 2.065, 4.567, 6.041], ["Al", -2.024, 3.065, 7.222], ["Cu", 0.02, 4.565, 7.581], ["Al", 0.964, 2.213, 7.892], ["Al", 2.066, 4.549, 9.134], ["Cu", 0.006, 6.05, 9.431], ["Al", -0.994, 3.718, 9.801], ["Al", 0.939, 2.201, 10.913], ["Ni", 3.016, 3.759, 11.275], ["Al", 1.017, 5.259, 11.658], ["Al", -1.078, 3.754, 13.047], ["Al", 2.069, 2.889, 13.223], ["Cu", 0.001, 1.5, 13.263], ["Al", 0.962, 5.236, 14.803], ["Cu", -2.93, 3.796, 15.21], ["Al", 0.947, 2.265, 15.592], ["Al", -0.923, 3.771, 16.756], ["Cu", 0.039, 6.111, 17.06], ["Al", 2.084, 4.621, 17.418], ["Al", 0.993, 2.275, 18.616], ["Cu", 0.042, 4.627, 18.947], ["Al", -2.005, 3.127, 19.294], ["Al", 2.083, 4.624, 20.482], ["Cu", 0.034, 3.132, 20.824], ["Al", -0.932, 5.476, 21.156], ["Al", -2.024, 3.139, 22.34], ["Cu", 0.019, 1.639, 22.7], ["Al", 0.977, 3.983, 23.036]], "upper_crystal": {"fills_the_heights_above_A": 23.628, "vectors_A": [[-3.0007, -3.8423, 0.0], [3.0007, -3.8423, 0.0], [0.0, -2.9978, 3.7484]], "atoms_A": [["Cu", -2.985, 2.297, 17.069], ["Cu", -2.985, 0.799, 18.943], ["Al", -6.941, 3.793, 16.728], ["Al", -2.029, 3.145, 19.283], ["Al", -3.941, 4.644, 17.409], ["Al", -5.03, 2.294, 18.602]]}}, "run_times": ["r²SCAN relaxation between two leads, in our DFT code (57 atoms): 10 s on one H200.", "r²SCAN relaxation of a bicrystal and its third vector, in our DFT code, 2 runs (168 atoms): 47 to 94 s each on 32 vCPUs (AMD EPYC, Intel Xeon).", "r²SCAN relaxation between two leads, in our DFT code, 2 runs (57 to 228 atoms): 126 to 156 s each on 32 vCPUs (AMD EPYC, Intel Xeon).", "r²SCAN transmission in our DFT code, 2 runs (81 to 324 atoms): 74 to 484 s each on one H100.", "PBEsol transmission in our DFT code (324 atoms): 376 s on one H100.", "LAK transmission in our DFT code (324 atoms): 598 s on one H100.", "PBEsol transmission in our DFT code, 2 runs (81 atoms): 807 to 2,052 s each on 32 vCPUs (Intel Xeon).", "LAK transmission in our DFT code, 2 runs (81 atoms): 1,023 to 1,171 s each on 32 vCPUs (AMD EPYC).", "r²SCAN relaxation of a bicrystal and its third vector, in our DFT code, 2 runs (42 atoms): 40 to 41 s each on 16 vCPUs (AMD EPYC, Intel Xeon).", "r²SCAN transmission in our DFT code (81 atoms): 1,220 s on 32 vCPUs (Intel Xeon)."]}